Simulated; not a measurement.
{"formula": "FeAs3O9", "space_group": "Cc", "property": "refractive index and optical absorption", "method": {"name": "r²SCAN+U by independent particles, moved to HSE06's gap, without excitons, local fields, phonons or spin–orbit coupling", "program": "dft", "known_error": "We have no test on magnets, and in our tests on 54 other crystals with direct gaps over 1.2 eV, it missed the refractive index measured below the gap by 3% on average."}, "notes": ["In a magnet one shift for all transitions is crude, and those within an ion's own shell, which colour many such crystals, are missing.", "The onsets share the error of HSE06's gap. In our tests on 44 magnetic insulators of 3d metals, HSE06 missed the measured gap, mostly an edge of absorption, by 0.7 eV on average, and was usually too wide.", "The remaining notes are on the crystal's structure and ground state.", "In our tests on oxides, the gap in r²SCAN with a U missed measured ones by 0.5 eV on average, and was about as often too wide as too narrow.", "r²SCAN+U can choose the wrong magnetic order, or give one to a crystal that really has none."], "values": {"refractive_index_at_long_wavelengths": 1.8, "electronic_permittivity": 3.23, "refractive_index_at_589_nm": 1.84, "refractive_index_at_589_nm_by_polarisation": {"along b": 1.82, "at 60° from c": 1.84, "at 23° from a": 1.85}, "birefringence_at_long_wavelengths": 0.033, "birefringence_at_589_nm": 0.035, "abbe_number": 28, "onset_of_direct_absorption_at_1_per_μm_eV": 4.3, "onset_above_band_gap_eV": 0.11, "onset_of_direct_absorption_at_10_per_μm_eV": 4.76, "direct_absorption_at_589_nm_per_μm": 0, "efficiency_of_an_ideal_solar_cell_0.5_μm_thick_by_direct_absorption_percent": 0.0}, "structure": {"cell": {"a": 13.671, "b": 6.713, "c": 9.796, "beta": 127.26}, "sites": [["Fe", "4a", 0, 0.2339, 0], ["As", "4a", 0.132, 0.105, 0.8184], ["As", "4a", 0.2386, 0.454, 0.724], ["As", "4a", 0.3665, 0.0793, 0.6778], ["O", "4a", 0.0164, 0.1055, 0.829], ["O", "4a", 0.1256, 0.0507, 0.1839], ["O", "4a", 0.1426, 0.345, 0.7632], ["O", "4a", 0.1506, 0.3857, 0.0702], ["O", "4a", 0.2601, 0.2688, 0.6186], ["O", "4a", 0.2785, 0.0911, 0.0129], ["O", "4a", 0.3644, 0.4708, 0.4084], ["O", "4a", 0.4031, 0.029, 0.3538], ["O", "4a", 0.4758, 0.1673, 0.6714]], "relaxed_in": "r²SCAN+U (U = 2.5 eV on Fe)", "starting_structure": "a calculated one from the Alexandria database"}, "ground_state": {"method": "r²SCAN+U", "program": "dft", "energy_above_hull_meV_per_atom": 23, "magnetic_order": "antiferromagnetic"}, "notes_on_the_results": {"notes": ["Every transition is moved up by 1.16 eV, which makes the least direct gap 4.24 eV, as in HSE06. The band gap in HSE06 is 4.19 eV, and without phonons nothing is absorbed between the two.", "The transition across r²SCAN+U's least direct gap, at Γ, is forbidden or nearly so: its Kane energy 2|p|²/m is under 0.01 eV. The first transition at that point whose mean Kane energy is 1 eV or more lies 1.29 eV higher.", "The polarisations' onsets lie close together: their spread, from where one reaches 1 per μm to where all do, is 0.02 eV.", "Up to 11 eV, the mean ε₂, smoothed, has peaks of 2.3 at 5.7 eV, 2.4 at 7.5 eV and 2.6 at 10.1 eV."]}, "run_times": {"this_property": ["HSE06 single point with band energies (26 atoms, 18 k-points, bands at 6 k-points, spin-polarised): 81 s on 16 vCPUs (AMD EPYC).", "r²SCAN+U single point with independent-particle optics, 2 runs (26 atoms, 120 k-points, spin-polarised): 2.9 min (1 k-point for the optics, 51 empty bands) and 33 min (87 empty bands) on 16 vCPUs (AMD EPYC).", "Together these used 10 vCPU-hours."]}}